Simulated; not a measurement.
{"formula": "BaSrZn2O2Se2", "space_group": "P3m1", "property": "surface energy and band edges", "of": {"face": "(1 1 -2 0)", "termination": "BaSrZn2O2Se2, with BaSrZn2O2Se2 at 2.05 Å beneath it as cut"}, "method": {"name": "r²SCAN on a slab, with HSE06 for the band edges that are marked so", "program": "dft", "known_error": "In our tests on ten faces, ionisation energies were on average 0.4 eV off in HSE06 and 0.8 in r²SCAN, and up to 1.1 and 1.7 too low (MgO), and seven faces' affinities 0.3 and 0.4 eV off on average, and up to 0.9 and 1.2; the surface energy is untested."}, "notes": ["The slab is bare and stoichiometric. A learned potential (PET-OMat) chose its cut and starting positions, from which r²SCAN relaxed it, with its middle held. A reconstruction may have been missed.", "The remaining notes are on the crystal's structure and ground state.", "The gap in r²SCAN is typically 20 to 30% too narrow, by our tests."], "values": {"surface_energy_J_per_m2": 0.54, "ionisation_energy_eV": 4.53, "electron_affinity_eV": 1.94, "ionisation_energy_hse06_eV": 4.9, "electron_affinity_hse06_eV": 1.76, "gap_at_face_eV": 2.59, "tensile_surface_stress_averaged_over_directions_N_per_m": -0.1, "outer_atoms_move_out_from_slab_middle_A": {"Zn": -0.6, "O": {"least": -0.45, "greatest": -0.17}, "Sr": -0.18, "Se": 0.07, "Ba": 0.27}}, "structure": {"cell": {"a": 4.091, "c": 12.048}, "sites": [["Ba", "1a", 0, 0, 0], ["Sr", "1b", "1/3", "2/3", 0.4996], ["Zn", "1c", "2/3", "1/3", 0.2891], ["Zn", "1c", "2/3", "1/3", 0.7716], ["O", "1c", "2/3", "1/3", 0.4456], ["O", "1c", "2/3", "1/3", 0.9285], ["Se", "1a", 0, 0, 0.6974], ["Se", "1b", "1/3", "2/3", 0.2145]], "relaxed_in": "r²SCAN", "starting_structure": "a calculated one from the Open Quantum Materials Database", "slab": {"atoms": 72, "thickness_A": 18.4, "surface_cell": {"a": 7.08, "b": 12.05, "gamma": 90.0}}}, "ground_state": {"method": "r²SCAN", "program": "dft", "energy_above_hull_meV_per_atom": 24, "magnetic_order": "none"}, "notes_on_the_results": {"notes": ["The cut breaks 4.7 Zn–Se (2.53 Å), 2.3 Ba–O (2.51 Å), 2.3 Ba–Se (3.50 Å), 2.3 Sr–O (2.45 Å) and 2.3 Sr–Se (3.36 Å) bonds per nm², for the two new faces together."]}, "run_times": {"this_property": ["The learned potential PET-OMat, first guess at the structure, which DFT may not use (8 atoms): 9 s on 4 vCPUs (AMD EPYC).", "The learned potential PET-OMat, screening and relaxations of candidate slabs, 4 runs (at most 128 atoms): from 31 s (1 face) to 3.7 min (12 faces) on 16 vCPUs (AMD EPYC), summing to 7.1 min.", "r²SCAN relaxation in a fixed cell, 4 runs (cell with vacuum): from 30 s (24 atoms, 8 k-points, 6 steps) to 1.7 min (72 atoms, 6 k-points, 5 steps) on 16 vCPUs (Intel Xeon), summing to 4.5 min.", "r²SCAN single point, 6 runs (cell with vacuum): from 18 s (48 atoms, 6 k-points) to 57 s (48 atoms, 10 k-points) on 16 vCPUs, summing to 3.5 min.", "r²SCAN single point, 7 runs: from 9 s (8 atoms, 72 k-points) to 39 s (24 atoms, 3 k-points, cell with vacuum) on 4 vCPUs (Intel Xeon), summing to 2.8 min.", "r²SCAN single point with band energies, 2 runs (cell with vacuum): 85 s (40 atoms, 10 k-points, bands at 21 k-points) and 3.6 min (72 atoms, 6 k-points, bands at 17 k-points) on 16 vCPUs (Intel Xeon).", "r²SCAN single point with band energies, 2 runs (8 atoms, bands at 1 k-point): 8 s (72 k-points) and 12 s (50 k-points) on 4 vCPUs (Intel Xeon).", "HSE06 single point (8 atoms, 72 k-points): 11 s on 16 vCPUs (AMD EPYC).", "HSE06 single point, 2 runs (cell with vacuum): 37 s (24 atoms, 3 k-points) and 95 s (48 atoms, 2 k-points) on 16 vCPUs (Intel Xeon).", "Together these used 6.2 vCPU-hours.", "These runs were for 4 cuts of its faces together."]}}